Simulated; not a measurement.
{"formula": "Cu2PS4", "space_group": "I-42m", "property": "magnetic moments under pressure", "method": {"name": "r²SCAN, from cells of slightly less and more volume with the shape and atoms relaxed, at 0 K", "program": "dft", "known_error": "In our tests of r²SCAN on three strongly magnetic metals, the net moment's fall with pressure was within 12% of the measured one in two of them, but three times too small in YFe₂, and in 29 crystals whose d ln m/d ln V was 1 or more, another meta-GGA found no magnetic order in half, and typically differed by a factor of two in the rest."}, "caution": "The crystal's structure or ground state is in some doubt; see the notes after the results.", "structure": {"cell": {"a": 5.531, "c": 8.917}, "sites": [["Cu", "4d", 0, 0.5, 0.25], ["P", "2a", 0, 0, 0], ["S", "8i", 0.2238, 0.2238, 0.1214]], "relaxed_in": "r²SCAN", "starting_structure": "a calculated one from the Alexandria database"}, "values": {"log_moment_slope_with_log_volume": 1.42, "hydrostatic_bulk_modulus_GPa": 48.8}, "ground_state": {"method": "r²SCAN", "program": "dft", "energy_above_hull_meV_per_atom": 0, "magnetic_order": "ferromagnetic"}, "notes_on_the_results": {"notes": ["With 2% less and more volume (steps of 0.02 in ln V), and the shape and atoms relaxed, in the same magnetic order, the pressure changes by +0.99 and −0.96 GPa, which is a bulk modulus of 48.8 GPa. Each 1% of volume changes a by 0.49% and c by 0.03%.", "The integral of the spin density's size, which is 0.13 μB per atom, changes by −3.35% when squeezed and by +2.33% when stretched, so d ln m/d ln V is 1.42. The net moment changes by −0.026 and +0.018 μB per formula unit.", "The remaining notes are on the crystal's structure and ground state.", "DFT often gives a metal weak moments that the real one lacks, so this one's may not be real."]}, "run_times": {"this_property": ["r²SCAN relaxation in a fixed cell, 7 runs (7 atoms, 9×9×9 k-mesh, spin-polarised): from 8 s (1 step) to 21 s (3 steps) on 16 vCPUs (AMD EPYC), summing to 1.8 min."]}}